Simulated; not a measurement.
{"formula": "SrRuAsF", "space_group": "P4/nmm", "property": "band gap", "method": {"name": "HSE06, without phonons or spin–orbit coupling", "program": "dft", "known_error": "In our tests HSE06 closed several narrow gaps, of up to 0.3 eV, and an optical one of 0.75 eV. A zero can also be false where the real crystal has a lower symmetry."}, "notes": ["The calculation keeps the crystal's symmetry, so it could miss a gap that needs orbitals or charges to order, or atoms to pair."], "structure": {"origin_choice": 2, "cell": {"a": 4.126, "c": 8.619}, "sites": [["Sr", "2c", 0.25, 0.25, 0.3402], ["Ru", "2a", 0.75, 0.25, 0], ["As", "2c", 0.25, 0.25, 0.8514], ["F", "2b", 0.75, 0.25, 0.5]], "relaxed_in": "r²SCAN", "starting_structure": "a calculated one from the Alexandria database"}, "values": {"band_gap_eV": 0.0}, "ground_state": {"method": "r²SCAN", "program": "dft", "energy_above_hull_meV_per_atom": 0, "band_gap_eV": 0.0, "magnetic_order": "none"}, "run_times": {"this_property": ["HSE06 single point with band energies (8 atoms, 128 k-points, bands at 1 k-point): 47 s on 16 vCPUs (AMD EPYC).", "HSE06 single point (8 atoms, 128 k-points): 27 s on 16 vCPUs (AMD EPYC).", "Together these used 20 vCPU-minutes."]}}